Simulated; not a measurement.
{"formula": "AgIn6Sn3", "space_group": "P2_1/m", "property": "orbital make-up of the electronic states", "method": {"name": "r²SCAN, with Löwdin's projections of the states", "program": "our DFT code", "known_error": "In our tests on 61 crystals, our DFT code and VASP agreed within 0.05 eV on a centre and 1 point on a share nine times in ten, but another choice of orbitals often changes a share by 10 to 60% of itself, and typically moves a centre by 0.1 eV, or by 0.3 for an early metal's d and 0.7 for a metal's p."}, "notes": ["Our DFT code projects the states on free atoms' orbitals, made orthogonal by Löwdin's method, and our own script averages over energy, so counts and shares are approximate.", "A shell's centre is the mean energy of the middle 80% of its filled states, over all its element's atoms, and its marks are the means around their 10% and 90% points. Its count includes its share of the bonds, so a formally empty shell has one too.", "Energies are from the Fermi level, and states are counted down to −12 eV, or −17 for In 5s, In 5p, Sn 5s and Sn 5p. A shell may have gaps between its marks, so its centre is a mean and needn't be a level. Weight in a distant band can pull a mark far out, and the centre too.", "Densities of states are of both spins, and are converged to about 5%, except beside narrow peaks and in dips. Those at the Fermi level are averaged over about 0.1 eV, so beside a steep edge they take in its tail.", "The rest of the states lies in shells that aren't named, such as most elements' outer s, or in no orbital, as between the atoms. Most metals' empty p shells aren't projected on, so their neighbours' counts and shares take in part of that weight.", "These states are calculated without spin–orbit coupling, which would split In 5p and Sn 5p.", "The remaining notes are on the crystal's structure and ground state.", "r²SCAN puts grey tin, the reference for Sn, about 0.1 eV per atom too far below white tin, the metal (against the real difference in Mehl et al., arXiv:2010.07168). So a metal's formation energy can be about 0.1 eV too high for each Sn atom, as our fit to measured intermetallics also finds, with a wide scatter. That changes its energy above the hull only where elemental Sn is a competing phase."], "caution": "The crystal's structure or ground state is in some doubt; see the notes after the results.", "values": {"filled_shells": {"Ag 4d": {"electrons_per_atom": 9.7, "centre_eV": -5.39, "lower_mark_eV": -6.0, "upper_mark_eV": -4.4}, "In 5s": {"electrons_per_atom": 1.3, "centre_eV": -4.88, "lower_mark_eV": -8.5, "upper_mark_eV": -1.2}, "In 5p": {"electrons_per_atom": 1.8, "centre_eV": -3.56, "lower_mark_eV": -8.3, "upper_mark_eV": -0.6}, "Sn 5s": {"electrons_per_atom": 1.5, "centre_eV": -6.84, "lower_mark_eV": -9.6, "upper_mark_eV": -2.4}, "Sn 5p": {"electrons_per_atom": 2.5, "centre_eV": -2.82, "lower_mark_eV": -7.1, "upper_mark_eV": -0.5}}, "states_at_the_fermi_level_per_eV_per_atom": 0.4, "mean_states_per_eV_per_atom_in_ranges_from_the_fermi_level": {"−1.5 to 0 eV": 0.46, "−0.3 to 0 eV": 0.42, "0 to 0.3 eV": 0.41, "0 to 1.5 eV": 0.44}, "shares_at_the_fermi_level_percent": {"In 5p": 41, "Sn 5p": 32, "In 5s": 17, "Sn 5s": 5, "Ag 4d": 1, "the rest": 4}, "states_at_the_fermi_level_per_eV_per_atom_of_its_element": {"Ag 4d": 0.05, "In 5s": 0.11, "In 5p": 0.28, "Sn 5s": 0.063, "Sn 5p": 0.43}}, "structure": {"cell": {"a": 10.498, "b": 4.365, "c": 12.446, "beta": 111.99}, "sites": [["Ag", "2e", 0.2211, 0.25, 0.088], ["In", "2e", -0.0114, 0.25, 0.583], ["In", "2e", 0.3749, 0.25, 0.4162], ["In", "2e", 0.4939, 0.25, 0.0945], ["In", "2e", 0.6045, 0.25, 0.7573], ["In", "2e", 0.7799, 0.25, 0.082], ["In", "2e", 0.9595, 0.25, 0.8953], ["Sn", "2e", 0.0734, 0.25, 0.2762], ["Sn", "2e", 0.2954, 0.25, 0.7413], ["Sn", "2e", 0.6734, 0.25, 0.4182]], "relaxed_in": "r²SCAN", "starting_structure": "a calculated one from the Alexandria database"}, "ground_state": {"method": "r²SCAN", "program": "our DFT code", "energy_above_hull_meV_per_atom": 78, "magnetic_order": "none"}, "notes_on_the_results": {"notes": ["Within 1.5 eV of the Fermi level the density of states, per eV and atom and averaged over about 0.1 eV, is highest (0.49) at −1.40 eV. Within 1.5 eV of the Fermi level it is lowest (0.40) at the Fermi level.", "The remaining notes are on the crystal's structure and ground state.", "The crystal's relaxation moved far from the starting structure."]}, "run_times": {"this_property": ["Our DFT code, r²SCAN single point with density of states (20 atoms, 96 k-points, 630-point k-mesh for the density of states): 2.4 min on 16 vCPUs (Intel Xeon)."]}}